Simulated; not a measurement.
{"formula": "YIrGe", "space_group": "P4/nmm", "property": "Bader charges", "method": {"name": "r²SCAN, with Bader's analysis of the density", "program": "our DFT code", "known_error": "In our tests on over 100 crystals, our DFT code's and VASP's mean charges of an element differed by 0.01 e in the median, and by about 0.3 e at most, in perchlorates, where our DFT code's match a calculation with all the electrons."}, "notes": ["A Bader charge is not an oxidation state: in a salt it's usually smaller, and in an alloy it also counts how the atoms share the space.", "Our own script averages the atoms' charges, and gives any maximum of the density on a bond between two like atoms of a non-metal or metalloid to those atoms.", "Electrons between the atoms, as in an electride, count as an atom's unless the density has a maximum there.", "The values leave out spin–orbit coupling."], "caution": "The crystal's structure or ground state is in some doubt; see the notes after the results.", "values": {"mean_charges_e": {"Y": 1.62, "Ir": -1.04, "Ge": -0.58}, "mean_basin_volumes_Å3": {"Y": 16.5, "Ir": 19.9, "Ge": 22.3}}, "structure": {"origin_choice": 2, "cell": {"a": 4.128, "c": 6.896}, "sites": [["Y", "2c", 0.25, 0.25, 0.3162], ["Ir", "2a", 0.75, 0.25, 0], ["Ge", "2c", 0.25, 0.25, 0.7806]], "relaxed_in": "r²SCAN", "starting_structure": "a calculated one from the Alexandria database"}, "ground_state": {"method": "r²SCAN", "program": "our DFT code", "energy_above_hull_meV_per_atom": 88, "magnetic_order": "none"}, "notes_on_the_results": {"notes": ["The remaining notes are on the crystal's structure and ground state.", "The crystal lies 88 meV per atom above another structure of this formula, one from the Materials Project in space group Pnma."]}, "run_times": {"this_property": ["Our DFT code, r²SCAN single point with Bader charges (6 atoms, 720 k-points): 20 s on 4 vCPUs (Intel Xeon)."]}}